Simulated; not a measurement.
{"formula": "CaZr2Ni9", "space_group": "R-3m", "property": "Bader charges", "method": {"name": "r²SCAN, with Bader's analysis of the density", "program": "our DFT code", "known_error": "In our tests on over 100 crystals, our DFT code's and VASP's mean charges of an element differed by 0.01 e in the median, and by about 0.3 e at most, in perchlorates, where our DFT code's match a calculation with all the electrons."}, "notes": ["Sites are numbered by element in the order of the structure's list, and are given only where an element's atoms differ by 0.05 e or more.", "A Bader charge is not an oxidation state: in a salt it's usually smaller, and in an alloy it also counts how the atoms share the space.", "Our own script averages the atoms' charges, and gives any maximum of the density on a bond between two like atoms of a non-metal or metalloid to those atoms.", "Electrons between the atoms, as in an electride, count as an atom's unless the density has a maximum there."], "caution": "The crystal's structure or ground state is in some doubt; see the notes after the results.", "values": {"mean_charges_e": {"Ca": 1.31, "Zr": 1.53, "Ni": -0.49}, "charges_of_unlike_sites_e": {"Ni1": -0.59, "Ni2": -0.25, "Ni3": -0.55}, "mean_basin_volumes_Å3": {"Ca": 11.9, "Zr": 13.8, "Ni": 13.5}}, "structure": {"cell": {"a": 4.865, "c": 23.535}, "sites": [["Ca", "3a", 0, 0, 0], ["Zr", "6c", 0, 0, 0.139], ["Ni", "3b", 0, 0, 0.5], ["Ni", "6c", 0, 0, 0.3335], ["Ni", "18h", 0.1641, 0.8359, 0.2485]], "relaxed_in": "r²SCAN", "starting_structure": "a calculated one from the Alexandria database"}, "ground_state": {"method": "r²SCAN", "program": "our DFT code", "energy_above_hull_meV_per_atom": 48, "magnetic_order": "ferromagnetic", "kind_of_order_is_decided_in_this_method": false}, "notes_on_the_results": {"notes": ["The remaining notes are on the crystal's structure and ground state.", "The magnetic order is undecided, since the lowest states are too close to rank with confidence. DFT often gives a metal weak moments that the real one lacks, so this one's may not be real."]}, "run_times": {"this_property": ["Our DFT code, r²SCAN single point with Bader charges (12 atoms, 784 k-points, spin-polarised): 79 s on 16 vCPUs (Intel Xeon)."]}}